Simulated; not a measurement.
{"formula": "Fe2AlSi", "space_group": "P4/mmm", "property": "plasma frequency and Fermi velocity", "method": {"name": "r²SCAN", "program": "The DFT code and BoltzTraP2 26.3.1", "known_error": "In our tests on 28 metals, its plasma frequencies missed the measured ones by 13% in the median and were mostly too high, most of all in the magnets Fe and FeSn, at 1.7 and 2.6 times the measured."}, "notes": ["BoltzTraP2 interpolated the bands from 420 irreducible k-points. The sums over the Fermi surface are at 300 K, without spin–orbit coupling. The plasma frequency is Drude's, unscreened. All electrons are taken to have one mean free path λ, which isn't calculated. Correlations that make electrons heavier are left out.", "These are the figures of the magnetic order that is given, and can change much with that order.", "The remaining notes are on the crystal's structure and ground state.", "r²SCAN puts the magnetic metals Cr, Fe and Co too low in energy beside many of their compounds, so one that has been made can seem unstable, most of all where that element is among its competing phases."], "caution": "The crystal's structure or ground state is in some doubt; see the notes after the results.", "structure": {"cell": {"a": 3.92, "c": 2.787}, "sites": [["Fe", "2e", 0, 0.5, 0.5], ["Al", "1a", 0, 0, 0], ["Si", "1c", 0.5, 0.5, 0]], "relaxed_in": "r²SCAN", "starting_structure": "a calculated one from the Alexandria database"}, "values": {"plasma_frequency_eV": 5.18, "rms_fermi_velocity_1e5_m_per_s": 4.19, "resistivity_times_mean_free_path_1e-16_ohm_m2": 8.56, "lowest_plasma_frequency_eV": 5.15, "highest_plasma_frequency_eV": 5.2, "resistivity_times_mean_free_path_along_best_axis_1e-16_ohm_m2": 8.53, "resistivity_times_mean_free_path_along_worst_axis_1e-16_ohm_m2": 8.62, "spin_polarisation_of_current_percent": -14}, "ground_state": {"method": "r²SCAN", "program": "dft", "energy_above_hull_meV_per_atom": 44, "magnetic_order": "ferromagnetic", "kind_of_order_is_decided_in_this_method": false}, "notes_on_the_results": {"notes": ["The plasma frequency is 5.20 eV in the ab plane and 5.15 along c, with a root mean square of 5.18.", "The resistivity times λ is 8.53 × 10⁻¹⁶ Ω m² in the ab plane and 8.62 along c, with a harmonic mean of 8.56.", "The mean plasma frequency is 3.40 eV for the majority spin and 3.91 eV for the minority spin, which add in squares. In these sums the two spins have 0.12 and 0.51 states per eV and atom, with root-mean-square velocities of 6.24 and 3.52 × 10⁵ m/s. With one relaxation time, the current's spin polarisation is 14%, in favour of the minority spin.", "The remaining notes are on the crystal's structure and ground state.", "Another structure of this formula, one from OQMD in space group Pm-3m, lies 16 meV per atom below the crystal.", "The magnetic order is undecided, since the lowest states are too close to rank with confidence. DFT often gives a metal weak moments that the real one lacks, so this one's may not be real."]}, "run_times": {"this_property": ["r²SCAN single point with band energies (4 atoms, 4,608 k-points, bands at 168 k-points, spin-polarised): 20 s on 4 vCPUs (AMD EPYC).", "r²SCAN single point with band energies, 2 runs (4 atoms, 4,608 k-points, spin-polarised): 10 s (bands at 320 k-points) and 12 s (bands at 420 k-points) on 16 vCPUs (AMD EPYC).", "BoltzTraP2, band interpolation and Boltzmann transport, 2 runs (4 atoms, 9 bands): 13 s (168 irreducible k-points) and 14 s (420 irreducible k-points) on 4 vCPUs (Intel Xeon).", "Together these used 9.0 vCPU-minutes."]}}